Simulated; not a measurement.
{"formula": "La2CuO4", "space_group": "I4/mmm", "property": "electric field gradients and quadrupole couplings", "method": {"name": "r²SCAN", "program": "dft", "known_error": "In our tests on 74 crystals, none a known magnet or with a U, 83 quadrupole couplings lay typically 10% from the measured ones, but small ones can be far off, and in four salts with nearly degenerate d orbitals Fe's Mössbauer splittings were mostly 1.6 to 3 times too large."}, "notes": ["The gradients are for atoms at rest. Vzz is the tensor's principal value of largest size. A coupling is the size of eQVzz/h, for the isotope's tabulated quadrupole moment Q (Stone, IAEA, INDC(NDS)-0833, 2021). A site's number counts its element's sites in the structure's order.", "The gradients are those of the magnetic state, whose order, uneven filling of the orbitals or slight distortion can give a site a gradient or an asymmetry that the structure's symmetry forbids. Where it makes a site's atoms differ, the largest is given. An NQR line leaves out the hyperfine field of that order, which would split it.", "The remaining notes are on the crystal's structure and ground state.", "r²SCAN can choose the wrong magnetic order, or give one to a crystal that really has none."], "caution": "The crystal's structure or ground state is in some doubt; see the notes after the results.", "structure": {"cell": {"a": 3.991, "c": 12.625}, "sites": [["La", "4e", 0, 0, 0.3515], ["Cu", "2a", 0, 0, 0], ["O", "4c", 0, 0.5, 0], ["O", "4d", 0, 0.5, 0.25]], "relaxed_in": "r²SCAN", "starting_structure": "a calculated one from the Materials Project"}, "values": {"sites": {"La": {"Vzz_1e21_V_per_m2": -2.23, "asymmetry": 0.0, "isotope": "139La", "quadrupole_coupling_size_MHz": 11.1, "highest_NQR_line_MHz": 2.38}, "Cu": {"Vzz_1e21_V_per_m2": -3.89, "asymmetry": 0.0, "Vzz_axis": "along c", "isotope": "63Cu", "quadrupole_coupling_size_MHz": 20.7, "highest_NQR_line_MHz": 10.4}, "O1": {"Vzz_1e21_V_per_m2": 12.8, "asymmetry": 0.29, "isotope": "17O", "quadrupole_coupling_size_MHz": 7.92, "highest_NQR_line_MHz": 2.34}, "O2": {"Vzz_1e21_V_per_m2": 0.93, "asymmetry": 0.0, "isotope": "17O", "quadrupole_coupling_size_MHz": 0.578, "highest_NQR_line_MHz": 0.173}}}, "ground_state": {"method": "r²SCAN", "program": "dft", "energy_above_hull_meV_per_atom": 0, "magnetic_order": "antiferromagnetic"}, "notes_on_the_results": {"notes": ["By Löwdin's projections, Cu's d orbitals hold 9.36 electrons, and dxy + dx²−y² − (dxz + dyz)/2 − dz² is −0.47, with z along the axis of Vzz. These counts move charge from anions to cations, so they compare only between sites with like neighbours, and to about 0.03 electron. A positive imbalance makes Vzz more positive, but uneven p orbitals, which aren't counted, often outweigh it.", "The remaining notes are on the crystal's structure and ground state.", "Without a U, the gap in r²SCAN of a compound with moments on an open d shell can be several times too narrow."]}, "run_times": {"this_property": ["r²SCAN single point with electric field gradients (14 atoms, 200 k-points, spin-polarised): 23 s on 16 vCPUs (Intel Xeon).", "r²SCAN single point (14 atoms, 200 k-points, spin-polarised): 15 s on 16 vCPUs (AMD EPYC).", "Together these used 10 vCPU-minutes."]}}